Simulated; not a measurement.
{"formula": "La2Ni4InSb3", "space_group": "P-4m2", "property": "Mössbauer parameters", "of": {"nucleus": "121Sb"}, "method": {"name": "r²SCAN", "program": "dft", "known_error": "In our tests its isomer shifts missed 16 measured ones by 0.5 mm/s on average, and its quadrupole couplings missed 83 measured ones of various elements, three of them Sb's, by 10% in the median."}, "notes": ["The parameters are for atoms at rest. Velocities are for the γ ray of 37.13 keV. The coupling is eQVzz, for the ground level's tabulated quadrupole moment Q of −543 mb (Stone, IAEA, INDC(NDS)-0833, 2021). A site's number counts its element's sites in the structure's order.", "The isomer shift is against InSb, from the density at the nucleus by a straight line that is fitted to the measured shifts of 16 sites. In our tests that line put InSb itself at +0.47 mm/s, and not at zero. How well it ranks similar crystals hasn't been tested.", "Spin–orbit coupling is left out, which can move the gradients at and beside In and Sb. In our tests it moved some heavy elements' by next to nothing, and Bi's in Bi₂Se₃ by over half."], "structure": {"cell": {"a": 4.422, "c": 10.271}, "sites": [["La", "2g", 0, 0.5, 0.2379], ["Ni", "1a", 0, 0, 0], ["Ni", "1b", 0.5, 0.5, 0], ["Ni", "2g", 0, 0.5, 0.6293], ["In", "1c", 0.5, 0.5, 0.5], ["Sb", "1d", 0, 0, 0.5], ["Sb", "2g", 0, 0.5, 0.874]], "relaxed_in": "r²SCAN", "starting_structure": "a calculated one from the Alexandria database"}, "values": {"sites": {"Sb1": {"isomer_shift_mm_per_s": 1.72, "quadrupole_coupling_mm_per_s": 6.59, "Vzz_1e21_V_per_m2": -15.0, "asymmetry": 0, "Vzz_axis": "along c"}, "Sb2": {"isomer_shift_mm_per_s": 2.2, "quadrupole_coupling_mm_per_s": -1.1, "Vzz_1e21_V_per_m2": 2.51, "asymmetry": 0.63, "Vzz_axis": "along c (towards a neighbouring Ni)"}}, "mean_isomer_shift_mm_per_s": 2.04}, "ground_state": {"method": "r²SCAN", "program": "dft", "energy_above_hull_meV_per_atom": 8, "magnetic_order": "none"}, "notes_on_the_results": {"notes": ["By Löwdin's projections, Sb1's valence shell holds 1.50 s and 3.54 p electrons, of which the p orbital along the axis of Vzz holds 1.30 electrons, and the two across it 1.12 each on average; Sb2's valence shell holds 1.53 s and 3.75 p electrons, of which the p orbital along the axis of Vzz holds 1.23 electrons, and the two across it 1.26 each on average. These counts move charge from anions to cations, so they compare only between sites with like neighbours, and to about 0.03 electron. In our tests an imbalance of under 0.2 electron followed the gradient poorly. In a few test crystals an s electron was worth about −19 mm/s of shift, and a p electron +1."]}, "run_times": {"this_property": ["r²SCAN single point with electric field gradients, 2 runs (10 atoms): 25 s (968 k-points) and 47 s (1,960 k-points) on 16 vCPUs (AMD EPYC).", "r²SCAN single point (10 atoms, 432 k-points): 45 s on 4 vCPUs (AMD EPYC).", "Together these used 22 vCPU-minutes."]}}